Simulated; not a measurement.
{"formula": "Li3PmY2S6", "space_group": "C2/m", "property": "electric field gradients and quadrupole couplings", "method": {"name": "r²SCAN", "program": "our DFT code", "known_error": "In our tests on 74 crystals, 83 quadrupole couplings of various elements lay typically 10% from the measured ones, and within 25% four times in five, though small ones can be far off."}, "notes": ["The gradients are for atoms at rest. Vzz is the tensor's principal value of largest size. A coupling is the size of eQVzz/h, for the isotope's tabulated quadrupole moment Q (Stone, IAEA, INDC(NDS)-0833, 2021). A site's number counts its element's sites in the structure's order.", "Any hyperfine field from the 4f moments of Pm is left out.", "The remaining notes are on the crystal's structure and ground state.", "Pm is calculated as trivalent, with its 4f electrons held in the core, so their moment and levels are left out. Its PAW file is pslibrary's, regenerated with an added f projector that was set by agreement with VASP.", "The gap in r²SCAN is usually too narrow, but the 4f levels that are left out, above all Pr's and Tb's, can really lie inside a wide gap, and make the real one narrower still."], "caution": "Some of these results are doubtful; see the notes after them.", "values": {"sites": {"Li1": {"Vzz_1e21_V_per_m2": 0.035, "asymmetry": 0.91, "Vzz_axis": "at 76° to its shortest bond (to S)", "isotope": "7Li", "quadrupole_coupling_size_MHz": 0.034, "highest_NQR_line_MHz": 0.019}, "Li2": {"Vzz_1e21_V_per_m2": 0.027, "asymmetry": 0.11, "Vzz_axis": "along c", "isotope": "7Li", "quadrupole_coupling_size_MHz": 0.026, "highest_NQR_line_MHz": 0.013}, "Pm": {"Vzz_1e21_V_per_m2": null}, "Y": {"Vzz_1e21_V_per_m2": 0.82, "asymmetry": 0.07}, "S1": {"Vzz_1e21_V_per_m2": -0.41, "asymmetry": 0.66, "isotope": "33S", "quadrupole_coupling_size_MHz": 0.681, "highest_NQR_line_MHz": 0.364}, "S2": {"Vzz_1e21_V_per_m2": -0.46, "asymmetry": 0.77, "isotope": "33S", "quadrupole_coupling_size_MHz": 0.779, "highest_NQR_line_MHz": 0.426}}}, "structure": {"cell": {"a": 6.84, "b": 11.852, "c": 6.593, "beta": 110.16}, "sites": [["Li", "2a", 0, 0, 0], ["Li", "4g", 0, 0.3293, 0], ["Pm", "2d", 0, 0.5, 0.5], ["Y", "4h", 0, 0.1664, 0.5], ["S", "4i", 0.2431, 0, 0.752], ["S", "8j", 0.2464, 0.1703, 0.2492]], "relaxed_in": "r²SCAN", "starting_structure": "a calculated one from the Alexandria database"}, "ground_state": {"method": "r²SCAN", "program": "our DFT code", "energy_above_hull_meV_per_atom": 3, "magnetic_order_without_4f_moments": "none"}, "notes_on_the_results": {"notes": ["In 10²¹ V/m², Vzz comes out as +3.25 (asymmetry 0.06) at Pm. That isn't given as a value, since the 4f electrons are frozen as a round shell, which leaves out their own gradient.", "Where the asymmetry is near 1, Vzz's sign and axis say little."]}, "run_times": {"this_property": ["Our DFT code, r²SCAN single point with electric field gradients (12 atoms, 180 k-points): 22 s on 4 vCPUs (Intel Xeon)."]}}